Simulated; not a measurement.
{"formula": "MgAs2Se4", "space_group": "C2/m", "property": "spin–orbit splittings at the band edges", "method": {"name": "r²SCAN with spin–orbit coupling", "program": "dft", "known_error": "In our tests on 11 semiconductors with no atom heavier than tellurium, r²SCAN's split-off energies were typically 5% under the measured ones (in Carrier and Wei, arXiv:cond-mat/0403409), while its gaps are usually too narrow, and its spin splittings have had only one test against measurement (Sakano et al., arXiv:1205.3005)."}, "notes": ["The bands, and so the gap, were made self-consistent with spin–orbit coupling, with no atom moved.", "The crystal has an inversion, which with time reversal keeps every level twofold, so no band's spins are split.", "Coordinates of k are in the reciprocal axes of the conventional cell."], "values": {"r²SCAN_gap_without_the_coupling_eV": 1.0, "r²SCAN_gap_with_the_coupling_eV": 0.97, "valence_top_at": "near k = (0.06, 0.01, −0.4)", "conduction_bottom_at": "zone-boundary point k = (1, 0, 0)", "valence_spin_splitting_meV": 0, "valence_spin_splitting_coefficient_α_eV_Å": 0, "conduction_spin_splitting_meV": 0, "conduction_spin_splitting_coefficient_α_eV_Å": 0}, "structure": {"cell": {"a": 14.429, "b": 3.818, "c": 6.686, "beta": 116.04}, "sites": [["Mg", "2a", 0, 0, 0], ["As", "4i", 0.2552, 0, 0.2731], ["Se", "4i", 0.1313, 0, 0.4638], ["Se", "4i", 0.3745, 0, 0.0307]], "relaxed_in": "r²SCAN", "starting_structure": "a calculated one from the Alexandria database"}, "ground_state": {"method": "r²SCAN", "program": "dft", "energy_above_hull_meV_per_atom": 109, "magnetic_order": "none"}, "notes_on_the_results": {"notes": ["Without the coupling, neither edge is a threefold level that lies clear of the other bands, so no split-off energy is given.", "The remaining notes are on the crystal's structure and ground state.", "At its size, the gap in r²SCAN is typically 20 to 40% too narrow, by our tests, and can be under half the real one."]}, "run_times": {"this_property": ["r²SCAN+SOC single point with band energies (7 atoms, 60 k-points, with a search for the band edges over many further k-points): 7 s on 16 vCPUs (AMD EPYC)."]}}